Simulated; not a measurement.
{"formula": "TaS2", "space_group": "R-3m", "property": "dilute substitutional solute", "of": {"solute": "C", "on_the_site_of": "S"}, "method": {"name": "r²SCAN+rVV10 supercell, relaxed in a fixed cell and corrected for its strain", "program": "dft", "known_error": "In pure non-magnetic metals, plain r²SCAN missed 22 measured heats of solution by 0.13 eV on average and up to 0.5, 32 changes of volume by 0.6 Å³ and up to 3.8, with transition metals' the worst, and 18 bindings with a vacancy by 0.07 eV and up to 0.2, and all three heats at saturation were 0.3 to 0.7 eV too high; no compound was checked."}, "notes": ["One atom of C took the place of one of S in a supercell of 54 atoms that repeats every 10.1 Å, and the atoms were relaxed in the fixed cell. Each of two unlike sites was calculated.", "An element's sites are numbered in the order in which the structure lists them.", "The values leave out spin–orbit coupling."], "structure": {"cell": {"a": 3.365, "c": 36.176}, "sites": [["Ta", "6c", 0, 0, 0.0824], ["S", "6c", 0, 0, 0.2089], ["S", "6c", 0, 0, 0.3738]], "relaxed_in": "r²SCAN+rVV10", "starting_structure": "a calculated one from the Materials Project"}, "values": {"heat_of_solution_from_its_element_eV": null, "heat_of_solution_at_saturation_eV": null, "change_of_volume_Å3_per_solute_atom": null, "strongest_binding_with_a_neighbouring_vacancy_that_is_not_rare_at_that_chemical_potential_eV": null}, "ground_state": {"method": "r²SCAN+rVV10", "program": "dft", "energy_above_hull_meV_per_atom": 26, "magnetic_order": "none"}, "notes_on_the_results": {"notes": ["With the C on S1, a check fails. The crystal itself has a lower form, into which the defect lets it relax. With the atom put back, the supercell of 54 atoms relaxes to 6 meV per atom under the crystal, or 0.30 eV in all. There Ta has moved furthest, by 0.19 Å, and to within 0.1 Å the space group is P-1. In a metal, so small a gain may come from the sampling of k-points. With the C on S2, a check fails. The crystal itself has a lower form, into which the defect lets it relax. With the atom put back, the supercell of 54 atoms relaxes to 6 meV per atom under the crystal, or 0.31 eV in all. There Ta has moved furthest, by 0.19 Å, and to within 0.1 Å the space group is C2/m. In a metal, so small a gain may come from the sampling of k-points. With a lone vacancy of Ta, a check fails. The crystal itself has a lower form, into which the defect lets it relax. With the atom put back, the supercell of 54 atoms relaxes to 6 meV per atom under the crystal, or 0.30 eV in all. There Ta has moved furthest, by 0.19 Å, and to within 0.1 Å the space group is C2/m. In a metal, so small a gain may come from the sampling of k-points. So the numbers below are only as calculated, and none counts as a value.", "Its heat of solution on S1 is 2.55 eV, counted from graphite (space group P6_3/mmc). That is for the growth of the host that favours the solute most, with a chemical potential, counted from the element at 0 K, of −0.27 eV for S, in equilibrium with solid TaS₃ from the Materials Project and solid Ta₂₇S₅₀ from the Materials Project. The heat would be 2.59 eV on S2. None of the compounds of C that were calculated would form first in that growth, so the heat at saturation is the same. The higher the heat at saturation, the less dissolves there. The other elements' sites weren't calculated, and may be cheaper.", "With the C on S1, relaxing moves the nearest atoms: 3 Ta by 0.15 Å inwards. The C ends 0.54 Å off the site, and as nearest neighbours has 3 Ta at 2.02 Å. By the cell's stress and the host's bulk modulus, each atom of C would hardly change the crystal's volume, by 0.2 Å³. The solute is set against the supercell relaxed without it, which lies 0.30 eV under the undistorted crystal. This state has no moments, and no run started with one on the solute.", "Its binding energy with a vacancy of Ta at 2.47 Å is −1.03 eV, so they repel. There the C, which is on S1, moves 0.10 Å towards the empty site. With other neighbours it is 0.18 eV for S2 at 3.61 Å, −0.05 eV for S1 at 3.62 Å and −0.18 eV for S1 at 3.36 Å. Each is counted from the solute and the vacancy in cells of their own, with every cell corrected for its strain. A lone vacancy takes 0.38 eV on Ta, 2.37 eV on S1 and 2.46 eV on S2, in the growth for which the heat of solution is given. A kind that takes over 0.3 eV more than the cheapest is rare, and its binding doesn't count. Each cell is also set against the host as that relaxes once the cell's defects are undone. Against the undistorted host, the binding of −1.03 eV would be −1.33 eV. No binding was calculated with the C on S2, where its heat is within 0.1 eV of the lowest.", "With a vacancy of S2 at 3.61 Å, a check fails. The crystal itself has a lower form, into which the defect lets it relax. With the atom put back, the supercell of 54 atoms relaxes to 6 meV per atom under the crystal, or 0.30 eV in all. There Ta has moved furthest, by 0.18 Å, and to within 0.1 Å the space group is C2/m. In a metal, so small a gain may come from the sampling of k-points. With a vacancy of S1 at 3.62 Å, a check fails. The crystal itself has a lower form, into which the defect lets it relax. With the atom put back, the supercell of 54 atoms relaxes to 6 meV per atom under the crystal, or 0.30 eV in all. There Ta has moved furthest, by 0.19 Å, and to within 0.1 Å the space group is P-1. In a metal, so small a gain may come from the sampling of k-points. With a vacancy of S1 at 3.36 Å, a check fails. The crystal itself has a lower form, into which the defect lets it relax. With the atom put back, the supercell of 54 atoms relaxes to 5 meV per atom under the crystal, or 0.29 eV in all. There Ta has moved furthest, by 0.19 Å, and to within 0.1 Å the space group is P-1. In a metal, so small a gain may come from the sampling of k-points. That bears only on the figures for a pair that doesn't count.", "No site between the atoms was calculated. Each cell was relaxed again after the C, or a lone vacancy's neighbour, had been pushed 0.3 Å off its place, so that no symmetry could hold it. That relaxation gained 0.04 eV for the lone C on S2 and 0.04 eV for the lone vacancy of S2, but a later run or check failed there, so the results above leave that out. A lower form may still have been missed. Zero-point motion and the entropy of vibrations are left out.", "The remaining notes are on the crystal's structure and ground state.", "The crystal lies 26 meV per atom above another structure of this formula, a measured one (COD 9007815) in space group P6_3/mmc."]}, "run_times": {"this_property": ["Choice of a supercell: 5 s on 16 vCPUs (AMD EPYC).", "r²SCAN+rVV10 single point, 3 runs (6 atoms, 1,296 k-points): 25 to 29 s each on 4 vCPUs (AMD EPYC), summing to 81 s.", "r²SCAN+rVV10 single point, 33 runs: from 36 s (53 atoms, 18 k-points, spin-polarised) to 8.5 min (54 atoms, 144 k-points) on 16 vCPUs, summing to 98 min.", "r²SCAN+rVV10 relaxation in a fixed cell, 29 runs (18 k-points): from 52 s (54 atoms, 6 steps) to 2.8 min (53 atoms, 17 steps) on 16 vCPUs, summing to 46 min.", "Together these used 38 vCPU-hours.", "Its runs, timed or not, include those on the perfect crystal, but not any shared ones behind its elements' energies and its competing phases."]}}